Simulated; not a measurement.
{"material": "amorphous Ge₃₀As₂₁Se₄₉", "nominal_atomic_percent": {"As": 21.0, "Ge": 30.0, "Se": 49.0}, "how_its_cells_were_made": "A learned potential (a NEP) cooled 6 melts of about 100 atoms (starting temperature 1200 K) at 0.7 K/ps, under 0.3 GPa, and another, PET-MAD, annealed them. VASP, in r²SCAN+rVV10 without spin, then relaxed each glass's atoms and volume at 0 K. The melts were cooled under a load, which was chosen to bring six trial glasses near their measured densities. So fast a quench leaves more disorder than a real glass has, and the composition may really crystallise or unmix.", "cell": "Number 2 of 6. One cell's values scatter about the glass's.", "atoms_in_the_cell": {"As": 22, "Ge": 31, "Se": 51}, "structure": {"method": "A learned potential's quench, last relaxed in r²SCAN+rVV10 by our DFT code.", "cubic_cell_side_angstrom": 14.286, "positions_angstrom": {"As": [[13.65, 11.69, 5.57], [0.72, 0.38, 13.81], [0.78, 12.89, 2.7], [5.23, 0.19, 14.16], [11.41, 11.46, 13.07], [1.26, 0.27, 5.61], [0.58, 9.88, 13.92], [9.01, 9.38, 5.39], [13.54, 6.16, 7.89], [1.57, 0.9, 3.19], [12.77, 13.09, 3.59], [12.48, 8.53, 11.08], [12.91, 4.8, 9.88], [4.06, 10.28, 6.11], [10.25, 2.75, 11.61], [13.13, 14.09, 5.86], [11.37, 3.12, 8.83], [8.23, 11.67, 6.08], [13.31, 11.71, 0.34], [1.7, 12.21, 4.92], [4.37, 4.59, 10.25], [8.44, 13.53, 1.45]], "Ge": [[6.48, 12.02, 1.53], [10.35, 8.32, 1.17], [8.23, 6.35, 13.1], [7.37, 10.96, 8.28], [2.37, 2.08, 13.08], [1.6, 5.66, 7.18], [7.4, 2.15, 4.02], [11.58, 13.91, 12.8], [10.27, 3.11, 5.51], [6.37, 8.79, 13.67], [3.78, 3.58, 5.16], [4.47, 13.24, 8.06], [3.93, 5.77, 8.1], [12.95, 10.9, 11.24], [10.99, 10.84, 8.21], [12.04, 7.61, 4.7], [2.04, 4.73, 10.91], [11.46, 5.07, 2.17], [4.69, 9.59, 3.81], [9.74, 4.98, 8.33], [5.91, 9.15, 7.34], [13.4, 1.88, 0.62], [3.37, 7.93, 1.57], [10.81, 8.59, 6.97], [10.44, 3.7, 14.0], [4.63, 2.16, 9.98], [1.26, 5.99, 3.62], [7.91, 3.38, 11.32], [0.03, 7.81, 9.51], [2.64, 10.43, 9.62], [12.18, 10.89, 2.41]], "Se": [[1.22, 6.9, 1.42], [2.83, 1.0, 11.02], [9.84, 0.35, 11.4], [2.86, 4.33, 3.09], [1.78, 3.38, 6.46], [10.36, 12.54, 6.69], [5.97, 12.34, 9.66], [1.95, 4.41, 13.23], [5.31, 5.01, 6.32], [7.37, 8.04, 11.67], [4.28, 7.64, 13.68], [6.85, 10.35, 3.15], [8.54, 1.76, 6.33], [13.4, 8.08, 13.22], [10.44, 7.22, 8.91], [10.44, 3.04, 3.16], [4.84, 1.62, 4.46], [10.09, 6.97, 3.35], [9.47, 5.3, 6.02], [12.66, 12.17, 9.29], [4.84, 7.82, 8.98], [0.97, 11.16, 11.92], [3.05, 10.2, 2.19], [13.21, 5.42, 4.2], [5.06, 12.47, 5.87], [12.4, 3.04, 6.61], [8.35, 14.12, 3.77], [0.88, 9.55, 8.17], [4.14, 2.23, 0.35], [13.63, 0.37, 11.83], [6.44, 11.11, 13.57], [12.93, 3.86, 13.76], [4.77, 7.25, 3.35], [13.36, 8.99, 3.18], [0.48, 3.28, 9.87], [7.35, 1.16, 0.52], [7.26, 7.82, 5.9], [6.57, 1.43, 11.15], [1.84, 7.1, 10.89], [9.9, 10.58, 2.18], [7.81, 7.54, 0.95], [10.45, 5.85, 12.62], [6.9, 4.44, 13.23], [9.19, 10.59, 9.78], [13.86, 2.2, 2.94], [1.71, 7.39, 5.46], [2.23, 12.63, 8.49], [4.73, 1.31, 7.77], [7.65, 4.9, 9.48], [4.58, 13.35, 1.93], [11.39, 0.57, 0.7]]}}, "density": {"method": "The volume that VASP's r²SCAN+rVV10 gave after the learned potential's quench.", "known_error": "It was about 4% under the measured density in 32 chalcogenide glasses and films.", "g_per_cm3": 4.51}, "thermal_conductivity": {"method": "Calculated by the harmonic theory of Allen and Feldman, in r²SCAN+rVV10 without spin, by our plane-wave PAW DFT code. That relaxed the cell's atoms again at its volume, to 0.003 eV/Å, and found its force constants by perturbation theory, at 300 eV and Γ. They were interpolated to 4×4×4 wavevectors. The long-ranged forces of the Born charges are left out in this cell, where the filled and empty levels at that k-point, which may be a defect's, lie within 0.5 eV, and the levels there are smeared by 0.05 eV. A mode's diffusivity sums its couplings to the others by the heat flux, and we gave that sum's delta function a Gaussian's standard deviation of 0.41 meV, which is four spacings of the lower half of the modes. The modes have Bose–Einstein statistics, and the structure is frozen at every temperature. Anharmonicity, the long free paths of sound waves, any electrons' heat and a film's interfaces are left out.", "known_error": "It usually reads low, and it failed its check on changes. For about 35 chalcogenide glasses and films at room temperature, it gave a median of about 0.75 of the measured value, and 0.6 to 1.15 for eight in ten. Most bulk selenides read about 0.7, as did Ge₂Sb₂Te₅, the best-measured film, while one laboratory's films and two Te-rich glasses mostly read high. It followed the changes among bulk Ge–Ga–Se glasses, but among like tellurides it did worse than assuming none. Other temperatures are unchecked, and many such glasses soften or crystallise below 600 K.", "at_300_k_w_per_m_k": 0.168, "along_x_y_and_z_at_300_k_w_per_m_k": [0.171, 0.182, 0.152], "by_temperature_w_per_m_k": {"100 K": 0.151, "150 K": 0.161, "200 K": 0.165, "250 K": 0.167, "300 K": 0.168, "400 K": 0.17, "500 K": 0.17, "600 K": 0.171}}, "run_times": ["r²SCAN+rVV10 relaxation, perturbation theory and Allen–Feldman sums in our DFT code (104 atoms): 976 s on 16 vCPUs (AMD EPYC)."]}